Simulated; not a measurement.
{"formula": "Sb5O7I", "space_group": "P2_1/c", "property": "relaxed structure and ground state", "method": {"name": "PBE0", "program": "dft", "in_general": "The crystal is relaxed with density functional theory in a plane-wave PAW code, using PBE0, a hybrid functional with a quarter of exact exchange, with spin. DFT starts from a learned potential's guess (PET-MAD or PET-OMat) where that lies near the starting structure, and from the starting structure too where the guess goes far. A few collinear magnetic orders are tried wherever a moment survives, and the relaxation keeps the starting symmetry unless such an order lowers it. All this is at 0 K, for perfectly ordered crystals, without zero-point energy, spin–orbit coupling, a Hubbard U or long-range dispersion forces. Here r²SCAN relaxes each crystal first and searches its magnetic orders. PBE0 then relaxes it again on a coarser k-mesh, and its energy is corrected to the usual mesh by the change that r²SCAN shows between the two. In HSE06, where we tested it, that leaves an error of about 2 meV per atom in an insulator, and up to 20 in a metal. Where both functionals give a crystal no moments and a gap of over 0.15 eV, and r²SCAN shows that the coarser mesh displaces its structure, that is corrected in the same way.", "caveats": ["Here k is in the reciprocal axes of the conventional cell. PBE0 is meant for wide gaps. In our tests, those that it put under 5 eV were 0.5 eV too wide on average, though ZnO's and AgCl's were a little too narrow.", "Spin–orbit coupling, which is left out, may narrow this gap. In our tests on 207 iodides, pooled over methods from PBE and r²SCAN to hybrids and G₀W₀, it took 0.2 eV off the gap in the median, and up to 0.5."]}, "structure": {"cell": {"a": 6.93, "b": 13.198, "c": 13.724, "beta": 121.4}, "sites": [["Sb", "4e", 0.0539, 0.2348, 0.0978], ["Sb", "4e", 0.3309, 0.2431, 0.4374], ["Sb", "4e", 0.319, 0.5633, 0.0746], ["Sb", "4e", 0.3315, 0.5583, 0.5745], ["Sb", "4e", 0.347, 0.7408, 0.258], ["O", "4e", 0.0231, 0.6152, 0.4985], ["O", "4e", 0.0965, 0.6753, 0.0356], ["O", "4e", 0.3417, 0.2522, 0.5888], ["O", "4e", 0.41, 0.6652, 0.4984], ["O", "4e", 0.4452, 0.6401, 0.7126], ["O", "4e", 0.4722, 0.6257, 0.0028], ["O", "4e", 0.4913, 0.1437, 0.2836], ["I", "4e", 0.0485, 0.0063, 0.7375]], "relaxed_in": "PBE0", "starting_structure": "a measured one from the Crystallography Open Database", "before_relaxation": {"space_group": "P2_1/c", "cell": {"a": 6.772, "b": 12.726, "c": 13.392, "beta": 120.1}, "sites": [["Sb", "4e", 0.0404, 0.2379, 0.0939], ["Sb", "4e", 0.3243, 0.2419, 0.4316], ["Sb", "4e", 0.3278, 0.5523, 0.0819], ["Sb", "4e", 0.3326, 0.5504, 0.5758], ["Sb", "4e", 0.3494, 0.7447, 0.2619], ["O", "4e", 0.0258, 0.6164, 0.5074], ["O", "4e", 0.0916, 0.6661, 0.0389], ["O", "4e", 0.3351, 0.2486, 0.5853], ["O", "4e", 0.4076, 0.6659, 0.4989], ["O", "4e", 0.4617, 0.6346, 0.7175], ["O", "4e", 0.4736, 0.62, 0.0048], ["O", "4e", 0.4847, 0.141, 0.2787], ["I", "4e", 0.0305, 0.0048, 0.746]]}}, "values": {"volume_Å3_per_atom": 20.6, "density_g_per_cm3": 5.26, "formation_energy_eV_per_atom": -1.207, "band_gap_eV": 4.39, "least_direct_gap_eV": 4.43, "magnetic_order": "none"}, "measured": ["Measured at an unlisted temperature: a = 6.772 Å, b = 12.726 Å, c = 13.392 Å and β = 120.10° (Krämer, Acta Crystallographica B 31, 234, 1975; COD 2106366). The relaxed volume is 7.3% larger. In the measured cell, the relaxed fractional coordinates put every atom within 0.21 Å of its measured place."], "notes_on_the_results": {"notes": ["Relaxed Sb₅O₇I: space group P2_1/c, 52 atoms in the primitive cell, 20.60 Å³ per atom, 5.26 g/cm³", "Neighbours: Sb1, Sb2, Sb3 and Sb4 have 3 O at 1.94 to 2.07 Å [SbO₃ trigonal pyramid]. Sb5 has 4 O (3 at 1.94 to 2.09 and 1 at 2.75 Å) [SbO₃ trigonal pyramid; 1 more O at 3.25 Å]. O1, O4, O5, O6 and O7 have 2 Sb at 1.94 to 1.99 Å (116 to 137° apart). O2 has 3 Sb (1 at 1.96, 1 at 2.00 and 1 at 2.75 Å, the nearest two 131° apart). O3 has 3 Sb (1 at 2.04, 1 at 2.07 and 1 at 2.09 Å). I has 4 O at 3.66 to 3.86 Å. The shortest Sb–Sb distance is 3.37 Å.", "The strongest bonds, judged by their lengths, form layers and single I atoms, and the shortest contact between those is O–O at 3.06 Å. That joins two of one kind of part, and not parts of different kinds.", "Formation energy: −1.207 eV per atom, from rhombohedral Sb (space group R-3m), O₂ molecules and solid I₂ (space group Cmce).", "Magnetism: no moments.", "r²SCAN had relaxed the crystal to 20.00 Å³ per atom.", "Band gap (PBE0): 4.39 eV, indirect, from the zone-boundary point k = (0, 0, 0.5) to the zone-boundary point k = (0.5, 0, −1). The least direct gap is 4.43 eV, at the zone-boundary point k = (0.5, 0, −1). Spin–orbit coupling, which is left out, may narrow this gap. In our tests on 207 iodides, pooled over methods from PBE and r²SCAN to hybrids and G₀W₀, it took 0.2 eV off the gap in the median, and up to 0.5. On this structure r²SCAN's gap is 3.12 eV, and its least direct gap is 3.16 eV. Here k is in the reciprocal axes of the conventional cell. PBE0 is meant for wide gaps. In our tests, those that it put under 5 eV were 0.5 eV too wide on average, though ZnO's and AgCl's were a little too narrow."]}, "run_times": {"this_calculation": ["The learned potential PET-MAD, first guess at the structure, which DFT may not use (52 atoms): 21 s on 4 vCPUs (AMD EPYC).", "r²SCAN single point, 2 runs (52 atoms): 18 s (12 k-points, spin-polarised) and 23 s (54 k-points) on 16 vCPUs (AMD EPYC).", "r²SCAN single point (52 atoms, 4 k-points): 57 s on 4 vCPUs (Intel Xeon).", "r²SCAN relaxation, 2 runs (52 atoms): 29 s (12 k-points, 8 steps) and 37 s (54 k-points, 2 steps) on 16 vCPUs (AMD EPYC).", "PBE0 relaxation (52 atoms, 4 k-points, 8 steps): 3.0 min on 32 vCPUs (Intel Xeon).", "r²SCAN single point with band energies, 3 runs (52 atoms, 8 k-points): from 14 s (bands at 10 k-points) to 66 s (bands at 57 k-points) on 16 vCPUs (AMD EPYC), summing to 2.2 min.", "PBE0 single point with band energies (52 atoms, 6 k-points, bands at 2 k-points): 2.3 min on 32 vCPUs (Intel Xeon).", "Together these used 4.0 vCPU-hours."]}}